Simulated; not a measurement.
{"formula": "Li2SeO4·H2O", "space_group": "P2_1", "property": "band gap under pressure", "method": {"name": "r²SCAN, from cells of slightly less and more volume with the shape and atoms relaxed, at 0 K", "program": "dft", "known_error": "In our tests of r²SCAN on nine mostly stiff crystals without moments, the gap's dE/d ln V was on average 1.0 eV from the measured one and its dE/dP 7 meV per GPa, though a soft crystal's error per GPa can be many times that."}, "notes": ["The remaining notes are on the crystal's structure and ground state.", "The gap in r²SCAN is typically 20 to 30% too narrow, by our tests."], "caution": "Some of these results are doubtful; see the notes after them.", "values": {"gap_slope_with_pressure_meV_per_GPa": null, "gap_slope_with_log_volume_eV": null, "least_direct_gap_slope_with_log_volume_eV": -1.96, "hydrostatic_bulk_modulus_GPa": 26.3}, "structure": {"cell": {"a": 5.588, "b": 4.98, "c": 8.411, "beta": 107.28}, "sites": [["Li", "2a", 0.0607, 0, 0.3975], ["Li", "2a", 0.1843, 0.5114, 0.003], ["H", "2a", 0.4574, 0.8762, 0.3215], ["H", "2a", 0.5086, 0.115, 0.4509], ["Se", "2a", 0.2175, 0.012, 0.7924], ["O", "2a", 0.0542, 0.1336, 0.6107], ["O", "2a", 0.109, 0.1399, 0.9379], ["O", "2a", 0.1795, 0.6835, 0.7894], ["O", "2a", 0.4085, 0.9549, 0.4133], ["O", "2a", 0.4884, 0.5957, 0.1738]], "relaxed_in": "r²SCAN", "starting_structure": "a measured one from the Crystallography Open Database"}, "ground_state": {"method": "r²SCAN", "program": "dft", "energy_above_hull_meV_per_atom": 2, "band_gap_eV": 5.1, "magnetic_order": "none"}, "notes_on_the_results": {"notes": ["With 2% less and more volume (steps of 0.02 in ln V), and the shape and atoms relaxed, the pressure changes by +0.52 and −0.53 GPa, which is a bulk modulus of 26.3 GPa. Each 1% of volume changes a by 0.35%, b by 0.35% and c by 0.30%, and the angles too.", "The r²SCAN gap changes by +23 meV when squeezed and by −36 meV when stretched. Those make no single slope, as the top of the valence bands moves to another k-point when stretched. The squeezed side alone gives a dE/d ln V of −1.17 eV and the stretched side −1.82, and neither counts as a result.", "The least direct gap changes by +37 meV when squeezed and by −41 meV when stretched, so its dE/d ln V is −1.96 eV and its dE/dP is 74.7 meV per GPa."]}, "run_times": {"this_property": ["r²SCAN relaxation in a fixed cell, 7 runs (20 atoms, 200 k-points): from 19 s (2 steps) to 44 s (6 steps) on 16 vCPUs (AMD EPYC), summing to 4.2 min.", "r²SCAN single point with band energies, 3 runs (20 atoms): from 7 s (48 k-points, bands at 69 k-points) to 11 s (48 k-points, bands at 68 k-points) on 16 vCPUs (AMD EPYC), summing to 25 s.", "Together these used 73 vCPU-minutes."]}}